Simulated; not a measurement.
{"formula": "BaPt3Ge2", "space_group": "C2/m", "property": "optical response and colour of a metal", "method": {"name": "r²SCAN", "program": "dft", "known_error": "In our tests on 21 metals, its reflectance near 633 nm missed the measured one by 4 percentage points in the median, but by 19 to 28 in copper, TiN and AuAl₂, and in an earlier test by 38 in VN."}, "notes": ["The spectrum is that of independent particles, without local fields or spin–orbit coupling. The free electrons' damping isn't calculated, but taken as 0.1 eV. The transitions between bands are smeared by 0.1 eV, and their lifetimes, which would smooth peaks and dips, are left out.", "A reflectance is a flat surface's at normal incidence, and the colour is that of its mirror reflection in daylight. They and ε are means over polarisations. The film is free-standing and has that mean ε, and the sunlight is AM1.5G. The sphere is far smaller than the wavelength, and a value for a range is a mean over photon energy.", "The lowest plasmon is taken as the first energy at which ε₁ rises through zero with an ε₂ under 2, or under 5 if that zero is sharp. The strongest peak of energy loss can lie far higher. Over 8 eV ε₁ often grazes zero, so the plasmon can be many eV wide, and another zero could have counted. Its energy hasn't been tested against measurement."], "structure": {"cell": {"a": 15.486, "b": 4.227, "c": 8.051, "beta": 112.78}, "sites": [["Ba", "4i", 0.1611, 0, 0.0773], ["Pt", "4i", 0.0292, 0, 0.3462], ["Pt", "4i", 0.3202, 0, 0.5757], ["Pt", "4i", 0.3964, 0, 0.3055], ["Ge", "4i", 0.172, 0, 0.6285], ["Ge", "4i", 0.4811, 0, 0.8215]], "relaxed_in": "r²SCAN", "starting_structure": "a calculated one from the Alexandria database"}, "values": {"unscreened_plasma_energy_of_free_electrons_eV": 3.42, "least_unscreened_plasma_energy_over_polarisations_eV": 1.97, "polarisation_of_plasmon_and_onset": "in the direction in which the crystal conducts best", "lowest_plasmon_eV": 12.69, "interband_onset_eV": null, "reflectance_percent": {"450 nm": 45, "550 nm": 50, "633 nm": 57, "650 nm": 57}, "permittivity_at_633_nm": {"ε1": -4.7, "ε2": 13}, "interband_ε2": {"0.5 eV": 81, "0.75 eV": 52, "1 eV": 39, "1.25 eV": 25, "1.5 eV": 20, "2 eV": 13, "3 eV": 9.8, "5 eV": 6.5}, "plasmonic_quality_−ε1/ε2_at_633_nm": 0.36, "colour_CIELAB": {"L*": 77, "a*": 2, "b*": 7, "C*": 7}, "sunlight_absorbed_by_an_opaque_piece_percent": 42, "daylight_through_a_10_nm_film_percent": 37, "width_of_hyperbolic_range_eV": 0.0, "absorption_of_a_small_sphere_in_water_um2_per_um3": {"400 to 700 nm": 21, "700 to 1350 nm": 5.5}, "mean_interband_ε2_from_800_to_2500_nm": 40}, "ground_state": {"method": "r²SCAN", "program": "dft", "energy_above_hull_meV_per_atom": 72, "magnetic_order": "none"}, "notes_on_the_results": {"notes": ["The free electrons' plasma energy is 3.42 eV (4.3 along b, 3.6 at 5° from a and 2.0 nearly perpendicular to the ab plane). The plasmon is given for light polarised in the direction in which the crystal conducts best. That polarisation's ε₁ first rises through zero at 3.74 eV, but with an ε₂ of 7.5 that is too damped to count as a plasmon. The lowest zero that is sharp, or has little loss, is the plasmon at 12.69 eV.", "For light polarised in the direction in which the crystal conducts best, the ε₂ of the transitions between bands is already over 1 at 0.3 eV, the lowest energy that is looked at, so no onset is given. A clear window, in which it stays under 1 just above the plasmon, is looked for only where the plasmon lies under 5 eV.", "At 633 nm, by axis, ε is −9.8 + 13i at 11° from a, −9.5 + 14i along b and 5.1 + 12i at 34° from c. Depending on the polarisation, the reflectance runs from 40 to 65%, a contrast of 25 points.", "The absorption of a small sphere of it in water has no strong, clear peak between 0.5 and 5 eV, but rises to 57 μm² per μm³ by 5 eV. The sphere's plasmon needs ε₁ near −3.5 and a small ε₂.", "From 0.77 eV to 4.13 eV, ε₁ is negative for one polarisation and positive for another, and that is the widest of several such stretches. But to count as hyperbolic it has to be larger in size than ε₂ in both, and no such range is 0.05 eV wide. Within that stretch it comes nearest at 2.26 eV, where ε is −6.3 + 11i along b and 6.5 + 11i at 36° from c."]}, "run_times": {"this_property": ["r²SCAN single point with independent-particle optics (12 atoms, 288 k-points, 204 bands, k·p interpolation between the k-points): 97 s on 16 vCPUs (Intel Xeon)."]}}